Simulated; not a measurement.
{"formula": "LaMg2VN4", "space_group": "Pmn2_1", "property": "lattice thermal conductivity", "of": {"temperature_K": 300}, "method": {"name": "the phonons' Boltzmann equation with three-phonon, four-phonon and isotope scattering, and wave-like tunnelling between branches, on forces from r²SCAN", "program": "The DFT code, phono3py 4.13 and FourPhonon 1.3, with our own scripts for the force constants", "known_error": "In our test of r²SCAN near 300 K on 44 crystals that are bonded in three dimensions, it lay typically 13% above single crystals' measured values and 50% above polycrystals', and one in ten was off by a factor of 2."}, "notes": ["The crystal is taken as perfectly ordered, and any mixing of its elements on one kind of site, as in a solid solution, would usually lower the conductivity, and greatly if their masses differ widely.", "The conductivity is a mean over directions, for the perfect lattice as it is at 0 K, whether or not that survives to this temperature.", "The force constants were fitted to the forces in 86 randomly displaced supercells, with Born charges found by perturbation theory with r²SCAN.", "The strongest bonds set the cubic forces' share, which says little of a loosely held atom.", "The carriers' medians are weighted by the heat that each mode carries, and that of the free path needn't be the product of the other two. These medians follow whichever modes still carry the heat, so more scattering can raise them.", "The carriers' speed along a direction is only its part that way, and the figures that name no direction are of the mean.", "Branches are counted from the lowest at each wavevector.", "The phonons' mesh has 441 wavevectors, and a listed mode's share of the heat is that of all its equivalent wavevectors together. The modes nearest Γ also stand for the longer waves that the mesh misses, so their shares, and those of the lowest frequencies, depend on the mesh.", "Tunnelling between branches is in the conductivity, and is left out of the shares of the heat and of the medians.", "An element's sites are numbered in the order in which the structure lists them.", "Wavevectors q are in the reciprocal axes of the conventional cell.", "The remaining notes are on the crystal's structure and ground state.", "The gap in r²SCAN is typically 20 to 30% too narrow, by our tests."], "structure": {"cell": {"a": 7.1, "b": 5.826, "c": 5.427}, "sites": [["La", "2a", 0, 0.1499, 0], ["Mg", "4b", 0.2454, 0.3397, 0.485], ["V", "2a", 0, 0.8051, 0.4786], ["N", "2a", 0, 0.1201, 0.5212], ["N", "2a", 0, 0.7665, 0.1488], ["N", "4b", 0.2074, 0.6729, 0.6067]], "relaxed_in": "r²SCAN", "starting_structure": "a calculated one from the Alexandria database"}, "values": {"conductivity_W_per_m_K": 7.3, "conductivity_by_axis_W_per_m_K": {"a": 9.9, "b": 4.9, "c": 7.2}, "isotopically_pure_conductivity_W_per_m_K": 7.4, "conductivity_in_100_nm_grains_W_per_m_K": 4.3, "conductivity_by_axis_within_one_100_nm_grain_W_per_m_K": {"a": 5.6, "b": 2.9, "c": 4.4}, "frequency_below_which_heat_is_carried_in_100_nm_grains_cm-1": {"50%": 73, "90%": 281}, "percent_of_heat_by_the_lowest_three_branches_in_100_nm_grains": 57, "lattice_thermal_diffusivity_mm2_per_s": 3.4, "isochoric_heat_capacity_MJ_per_m3_K": 2.18, "heat_carriers": {"median_free_path_nm": 76, "median_speed_km_per_s": 2.9, "median_lifetime_ps": 23, "percent_of_heat_capacity_that_carries_half_the_heat": 0.62}, "heat_carriers_along_the_best_direction": {"median_speed_km_per_s": 2.6, "median_lifetime_ps": 23, "percent_of_heat_capacity_that_carries_half_the_heat": 0.33}, "heat_carriers_along_the_worst_direction": {"median_speed_km_per_s": 2.1, "median_lifetime_ps": 28, "percent_of_heat_capacity_that_carries_half_the_heat": 0.23}, "frequency_below_which_heat_is_carried_cm-1": {"50%": 57, "90%": 237}, "percent_of_heat_by_frequency_cm-1": {"0 to 50": 42, "50 to 100": 35, "100 to 150": 3, "150 to 200": 5, "200 to 250": 6, "250 to 300": 4, "over 300": 5}, "percent_of_heat_by_branch": {"1": 23, "2": 28, "3": 24, "4": 2, "5": 3, "6": 1, "7 to 48": 20}, "modes_that_carry_the_most_heat": [{"branch": 2, "at": "q = (1/7, 0, 0)", "equivalent_wavevectors": 2, "frequency_cm-1": 27, "speed_km_per_s": 3.9, "lifetime_ps": 150, "percent_of_heat": 4.7}, {"branch": 3, "at": "q = (1/7, 0, 1/9)", "equivalent_wavevectors": 4, "frequency_cm-1": 64, "speed_km_per_s": 6.2, "lifetime_ps": 32, "percent_of_heat": 4.3}, {"branch": 3, "at": "q = (1/7, 0, 0)", "equivalent_wavevectors": 2, "frequency_cm-1": 43, "speed_km_per_s": 6.0, "lifetime_ps": 50, "percent_of_heat": 3.6}, {"branch": 2, "at": "q = (1/7, 1/7, 0)", "equivalent_wavevectors": 4, "frequency_cm-1": 38, "speed_km_per_s": 3.3, "lifetime_ps": 70, "percent_of_heat": 3.0}, {"branch": 3, "at": "q = (0, 0, 1/9)", "equivalent_wavevectors": 2, "frequency_cm-1": 49, "speed_km_per_s": 6.8, "lifetime_ps": 32, "percent_of_heat": 3.0}, {"branch": 3, "at": "q = (1/7, 1/7, 0)", "equivalent_wavevectors": 4, "frequency_cm-1": 65, "speed_km_per_s": 5.2, "lifetime_ps": 23, "percent_of_heat": 2.4}, {"branch": 1, "at": "q = (1/7, 0, 0)", "equivalent_wavevectors": 2, "frequency_cm-1": 23, "speed_km_per_s": 3.4, "lifetime_ps": 100, "percent_of_heat": 2.4}, {"branch": 3, "at": "q = (0, 1/7, 1/9)", "equivalent_wavevectors": 4, "frequency_cm-1": 60, "speed_km_per_s": 4.6, "lifetime_ps": 28, "percent_of_heat": 2.4}], "heat_capacity_weighted_anharmonic_linewidth_percent_of_frequency": 1.3, "cubic_forces_at_classical_thermal_displacements_percent_of_harmonic": 15, "four_phonon_percent_of_heat_carrying_phonons_scattering": 4, "tunnelling_percent_of_conductivity": 4}, "ground_state": {"method": "r²SCAN", "program": "dft", "energy_above_hull_meV_per_atom": 0, "magnetic_order": "none"}, "notes_on_the_results": {"notes": ["The conductivity would be 4% higher without four-phonon scattering, and unchanged in the relaxation-time approximation.", "Our own correction for the longest sound waves, which phono3py's mesh samples poorly, gives 16% of the conductivity.", "The grains' walls are taken to scatter every phonon. The conductivity in grains includes 0.29 W/(m K) of tunnelling, which was calculated again with the walls' scattering added to the modes' widths. The values by axis within one grain include tunnelling.", "Tunnelling isn't calculated again for the mean values without four-phonon scattering and with one isotope of each element, but is held at 0.28 W/(m K).", "By the fitted force constants, the lowest optical mode at Γ is 77 cm⁻¹, moving the atoms mostly along a, with 80% of its kinetic energy on La and 13% on N (12% on N3); and the lowest mode of the waves that double the cell, at q = (0, 1/2, 0), is 23 cm⁻¹, moving the atoms mostly along a, with 67% of its kinetic energy on La, 18% on N (12% on N3) and 13% on Mg. Under 40 cm⁻¹ the fit can be off by tens of cm⁻¹, and can hide a weak instability. A mode can be low because its atoms are heavy, so these shares needn't show which atom is held most loosely.", "A separate calculation of its harmonic spectrum, by frozen waves, found no imaginary mode at its own wavevectors."]}, "run_times": {"this_property": ["Drawing of randomly displaced supercells: 2 s on 4 vCPUs (AMD EPYC).", "r²SCAN single point, 60 runs: from 6 s (48 atoms, 12 k-points) to 24 s (80 atoms, 2×2×2 k-mesh) on 16 vCPUs (AMD EPYC), summing to 13 min.", "r²SCAN single point, 30 runs: from 19 s (48 atoms, 6 k-points) to 32 s (48 atoms, 2×2×2 k-mesh) on 4 vCPUs (AMD EPYC), summing to 12 min.", "r²SCAN DFPT permittivity and Born charges with their ground state (16 atoms, 72 k-points, further k-points of its own for the field's response): 22 s on 16 vCPUs (AMD EPYC).", "phono3py and FourPhonon, phonon Boltzmann transport with three-phonon scattering and randomly sampled four-phonon processes, after a fit of force constants to given forces (16 atoms, 441 three-phonon q-points): 3.8 min on 16 vCPUs (AMD EPYC).", "Together these used 5.3 vCPU-hours."]}}